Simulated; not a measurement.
{"formula": "C13H7F6N5", "space_group": "C2/c", "property": "Bader charges", "method": {"name": "r²SCAN+rVV10, with Bader's analysis of the density", "program": "our DFT code", "known_error": "In our tests on over 100 crystals, our DFT code's and VASP's mean charges of an element differed by 0.01 e in the median, and by about 0.3 e at most, in perchlorates, where our DFT code's match a calculation with all the electrons."}, "notes": ["Sites are numbered by element in the order of the structure's list, and are given only where an element's atoms differ by 0.05 e or more.", "A Bader charge is not an oxidation state: in a salt it's usually smaller, and in an alloy it also counts how the atoms share the space.", "Our own script averages the atoms' charges, and gives any maximum of the density on a bond between two like atoms of a non-metal or metalloid to those atoms.", "The remaining notes are on the crystal's structure and ground state.", "In a crystal of molecules, the gap in r²SCAN+rVV10 was typically 35 to 45% narrower than by G₀W₀ in our tests."], "structure": {"cell": {"a": 15.351, "b": 11.4, "c": 7.772, "beta": 112.34}, "sites": [["C", "4e", 0, 0.1558, 0.25], ["C", "8f", 0.0685, 0.0267, 0.875], ["C", "8f", 0.073, 0.095, 0.3821], ["C", "8f", 0.1413, 0.2104, 0.0414], ["C", "8f", 0.1425, 0.4059, 0.6075], ["C", "8f", 0.2226, 0.2331, 0.1922], ["C", "8f", 0.2346, 0.3777, 0.7584], ["H", "4e", 0, 0.2506, 0.25], ["H", "8f", 0.0853, 0.2662, 0.955], ["H", "8f", 0.1313, 0.1389, 0.4868], ["H", "8f", 0.2464, 0.3176, 0.2548], ["N", "4e", 0, 0.9119, 0.25], ["N", "8f", 0.1398, 0.0928, 0.0097], ["N", "8f", 0.2154, 0.0372, 0.1321], ["F", "8f", 0.0698, 0.3577, 0.6413], ["F", "8f", 0.1261, 0.4788, 0.0853], ["F", "8f", 0.137, 0.3619, 0.4425]], "relaxed_in": "r²SCAN+rVV10", "starting_structure": "a measured one from the Crystallography Open Database"}, "values": {"mean_charges_e": {"C": 0.59, "H": 0.13, "N": -0.9, "F": -0.68}, "charges_of_unlike_sites_e": {"C1": -0.01, "C2": 0.98, "C3": 0.03, "C4": 0.39, "C5": 1.86, "C6": 0.01, "C7": 0.57, "H1": 0.1, "H2": 0.16, "H3": 0.1, "H4": 0.13, "N1": -1.3, "N2": -0.91, "N3": -0.69}, "mean_basin_volumes_Å3": {"C": 8.5, "H": 5.7, "N": 13.1, "F": 15.3}}, "ground_state": {"method": "r²SCAN+rVV10", "program": "our DFT code", "energy_above_hull_meV_per_atom": 291, "magnetic_order": "none"}, "notes_on_the_results": {"notes": ["The remaining notes are on the crystal's structure and ground state.", "Its volume ends 7% smaller than in the measured structure from which it began. The calculation leaves out thermal and zero-point expansion."]}, "run_times": {"this_property": ["Our DFT code, r²SCAN+rVV10 single point with Bader charges (62 atoms, 75 k-points): 50 s on 16 vCPUs (Intel Xeon)."]}}